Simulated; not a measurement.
{"formula": "BiTaO4", "space_group": "Pnna", "property": "relaxed structure and ground state", "method": {"name": "vdW-DF3-opt2", "program": "VASP 6.6.1", "in_general": "The crystal is relaxed with density functional theory in VASP, a plane-wave PAW code, using vdW-DF3-opt2, a nonlocal van der Waals functional, with spin. DFT starts from a learned potential's guess (PET-MAD or PET-OMat) where that lies near the starting structure, and from the starting structure too where the guess goes far. A few collinear magnetic orders are tried wherever a moment survives, and the relaxation keeps the starting symmetry unless such an order lowers it. All this is at 0 K, for perfectly ordered crystals, without zero-point energy, spin–orbit coupling or a Hubbard U. VASP gives the energies, forces and stresses, and our own optimiser moves the atoms and the cell, with the stress corrected for the finite cutoff.", "caveats": ["Spin–orbit coupling, which is left out, may narrow this gap. In our tests on 266 insulators with bismuth, pooled over methods from PBE and r²SCAN to hybrids and G₀W₀, it took 0.45 eV off the gap in the median, and up to 1.7."]}, "values": {"volume_Å3_per_atom": 13.91, "density_g_per_cm3": 9.03, "formation_energy_eV_per_atom": -2.403, "band_gap_eV": 2.97, "least_direct_gap_eV": 3.01, "magnetic_order": "none"}, "structure": {"cell": {"a": 5.677, "b": 11.786, "c": 4.989}, "sites": [["Bi", "4c", 0.25, 0, 0.2265], ["Ta", "4d", 0.6374, 0.25, 0.25], ["O", "8e", 0.0846, 0.0981, 0.9131], ["O", "8e", 0.1413, 0.6942, 0.0062]], "relaxed_in": "vdW-DF3-opt2", "starting_structure": "a measured one from the Crystallography Open Database", "before_relaxation": {"space_group": "Pnna", "cell": {"a": 5.638, "b": 11.773, "c": 4.961}, "sites": [["Bi", "4c", 0.25, 0, 0.2208], ["Ta", "4d", 0.6371, 0.25, 0.25], ["O", "8e", 0.081, 0.093, 0.906], ["O", "8e", 0.136, 0.697, 0.037]]}}, "measured": ["Measured at an unlisted temperature: a = 5.638 Å, b = 11.773 Å and c = 4.961 Å (Lee et al., Journal of Solid State Chemistry 174, 310, 2003; COD 1532721). The relaxed volume is 1.4% larger. In the measured cell, the relaxed fractional coordinates put every atom within 0.16 Å of its measured place."], "notes_on_the_results": {"notes": ["Relaxed BiTaO₄: space group Pnna, 24 atoms in the primitive cell, 13.91 Å³ per atom, 9.03 g/cm³", "Neighbours: Bi has 6 O (2 at 2.16, 2 at 2.33 and 2 at 2.72 Å). Ta has 6 O (2 at 1.91, 2 at 1.99 and 2 at 2.10 Å) [TaO₆ octahedron, uneven bonds, angles 81 to 98°]. O1 has 1 Ta at 1.99 Å and 2 Bi at 2.16 and 2.33 Å. O2 has 2 Ta at 1.91 and 2.10 Å (141° apart) and 1 Bi at 2.72 Å. The shortest Bi–Bi distance is 3.63 Å, Bi–Ta 3.68 Å and Ta–Ta 3.78 Å.", "DFT ends in this structure both from the starting structure and from a learned potential's guess.", "Formation energy: −2.403 eV per atom, from rhombohedral Bi (space group R-3m), bcc Ta (space group Im-3m) and O₂ molecules.", "Magnetism: no moments survive from a start with parallel spins.", "Band gap (vdW-DF3-opt2): 2.97 eV, indirect, from Γ to a point near k = (0.2, 0, 0). At their nearest, the two edges' k-points lie 0.22 Å⁻¹ apart. The least direct gap is 3.01 eV, at Γ. Spin–orbit coupling, which is left out, may narrow this gap. In our tests on 266 insulators with bismuth, pooled over methods from PBE and r²SCAN to hybrids and G₀W₀, it took 0.45 eV off the gap in the median, and up to 1.7. Here k is in the reciprocal axes of the conventional cell."]}, "run_times": {"this_calculation": ["VASP, vdW-DF3-opt2 single point, 3 runs (24 atoms): from 2.6 min (60 k-points) to 3.6 min (18 k-points, spin-polarised, light settings) on 32 vCPUs (AMD EPYC), summing to 9.3 min.", "The learned potential PET-OMat, finite-difference Hessian to precondition DFT's relaxation, 2 runs (24 atoms): 11 to 13 s each on 4 vCPUs (AMD EPYC).", "VASP, vdW-DF3-opt2 relaxation, 2 runs (24 atoms): 9.0 min (12 k-points, 7 steps) and 9.1 min (18 k-points, 4 steps) on 32 vCPUs (AMD EPYC).", "VASP, vdW-DF3-opt2 single point with band energies (24 atoms, 24 k-points, bands at 81 k-points): 7.3 min on 32 vCPUs (AMD EPYC).", "Together these used 19 vCPU-hours."]}}